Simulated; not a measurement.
{"material": "amorphous SiO₂/largely crystalline HfO₂ with an oxide layer of 75% Ge and 25% In", "family": "dipole layers between amorphous silica and largely crystalline hafnia", "design": {"dopant": "In", "codopant": "Ge", "share": 75}, "added_cations_1e14_per_cm2": {"Ge": 5.44, "In": 1.81}, "method": "Learned potentials made this structure. NEP89 quenched the two films, and PET-MAD relaxed them, and then, with every mass set to 25 u, melted the middle of the stack at 5000 K, held it at 3200 K for 4.5 ps, cooled it to 1400 K in 9 ps and then to 100 K, and relaxed it. r²SCAN at 500 eV (PAW, Γ point, dipole correction) then relaxed it for up to 12 steps, towards 0.12 eV/Å. Atoms tagged 0 stayed where the potentials put them, and those tagged 2 moved as one body. The undoped stacks' and crystalline oxides' values were calculated beforehand in the DFT code, with the same PAW files. A threshold shift is the vacuum step of a blank, which is the same stack with a layer of HfO₂, less this stack's.", "check_against_measurements": "This method missed its check: for six elements, differences between mean shifts were 0.32 V off, where 0.25 was allowed and predicting no change gives 0.44. That supports a large change's direction, and not its size. The other quantities are unchecked. No measured shift was compared for Ge. No measured shift was compared for In.", "limits": "There is no silicon channel, gate metal or fixed charge, and the layer was put at the interface by hand. The potentials have no explicit long-range electrostatics. PET-MAD's energies favour large dipoles more than r²SCAN's do, so it probably exaggerates differences between layers. The slab's free faces can set its gap. The melt's height is fixed by an assumed volume for each oxide, which the added thickness mostly repeats.", "note": "This is one small glass. Its step scatters from glass to glass by 0.6 to 1.2 V, depending on the layer, so only the mean of many is a prediction. A state's shares are as the DFT code divides it among the atoms, and another division would give other shares.", "zero_of_the_shifts": "The blank only adds HfO₂ to HfO₂, which should shift nothing, yet its vacuum step lies 0.26 ± 0.05 V from that of the stack with no layer, for an unknown cause. So the zero of these shifts is unsure by about that much, and those from the blank were mostly more negative than the measured ones. This layer's mean shift is negative from the blank and positive from the stack with no layer, so the calculation doesn't show which way it moves a threshold.", "threshold_shift_of_all_cells_V": {"mean": -0.107, "standard_error": 0.071, "cells": 124, "mean_from_the_stack_with_no_layer": 0.168}, "r2SCAN": {"vacuum_step_hafnia_less_silica_eV": -1.286, "slab_gap_eV": 3.59, "highest_filled_state_shares": {"Si": 0.0, "O": 0.96, "Hf": 0.04, "Ge": 0.0, "In": 0.0}, "lowest_empty_state_shares": {"Si": 0.05, "O": 0.59, "Hf": 0.02, "Ge": 0.12, "In": 0.21}, "threshold_shift_V": -0.087, "largest_force_left_eV_per_angstrom": 0.119, "dopants": {"Ge": {"effective_coordination_number": 4.06, "oxygen_bond_angstrom": 1.758, "share_of_its_oxygens_on_Si": 0.32, "share_of_its_oxygens_on_Hf": 0.42}, "In": {"effective_coordination_number": 3.7, "oxygen_bond_angstrom": 2.059, "share_of_its_oxygens_on_Si": 0.75, "share_of_its_oxygens_on_Hf": 0.0}}, "Si_O_Si_bridges": 42, "oxygens_on_one_Si": 13, "O_O_bonds": 0}, "structure_from_the_learned_potentials": {"cell_angstrom": [10.5, 10.5, 29.0], "elements": "Si Si Si O Si O Si O O O O Si Si Si Si O O Si O Si Si O O Si O Si O O Si O O Si O Si O Si Si O Si Si Si O O O O O O O O Si O O O O Si O O O O O O O O O O O O O O O O O O Hf Hf O O O O O O O O O Hf O O O O O O O O Hf O O O Hf O Hf O O Hf O Hf Hf Hf O O O Hf O O Hf Hf O O Hf O O Hf Hf O O O Hf Hf O O Hf Hf O Hf O O O O Hf Hf O O Hf O O O O Ge O Ge Ge O O O Ge O O In O O Ge Ge O O O O In O", "tags": "10111100011101110101110110100110100001000111000001010100100100000101011121111211211122212221211122121122112222222211222211212111121121211212122111111111111111111111111", "positions_angstrom": [[2.211, 9.932, 13.144], [4.583, 10.281, 6.111], [4.372, 6.362, 10.488], [0.8, 1.793, 10.405], [10.124, 8.725, 11.981], [8.419, 3.74, 10.038], [7.96, 3.932, 8.497], [3.571, 0.845, 5.353], [2.392, 4.998, 7.615], [1.282, 2.894, 16.099], [5.71, 6.995, 9.678], [9.086, 3.753, 11.494], [2.43, 1.911, 5.87], [2.304, 1.547, 10.98], [4.604, 3.284, 10.341], [3.047, 0.657, 9.85], [4.439, 0.126, 7.714], [9.729, 7.834, 14.57], [9.932, 1.533, 7.37], [6.422, 4.25, 12.471], [9.934, 1.14, 10.92], [3.74, 9.463, 12.786], [4.771, 2.489, 8.892], [5.463, 3.648, 15.464], [5.831, 3.15, 11.409], [3.667, 1.329, 8.516], [3.051, 6.795, 9.68], [2.744, 3.464, 5.442], [8.448, 7.494, 6.668], [8.395, 8.891, 12.15], [2.135, 0.882, 12.421], [3.612, 7.319, 6.398], [9.854, 7.174, 13.011], [7.721, 10.218, 5.93], [0.664, 5.128, 5.75], [2.115, 6.365, 8.447], [6.062, 6.389, 8.137], [9.172, 2.152, 11.954], [2.249, 4.91, 5.99], [8.604, 1.15, 8.223], [9.87, 1.815, 5.766], [4.445, 4.825, 10.029], [10.345, 8.351, 10.417], [8.612, 6.439, 10.074], [9.361, 3.34, 5.428], [0.924, 1.578, 5.301], [7.606, 2.42, 8.038], [9.434, 7.773, 7.946], [8.337, 8.736, 5.628], [9.864, 7.18, 9.387], [4.711, 6.505, 7.277], [3.207, 2.874, 11.088], [7.852, 10.403, 7.542], [10.091, 10.478, 12.027], [9.651, 4.77, 6.172], [9.295, 4.494, 7.745], [0.632, 6.24, 9.058], [6.132, 10.405, 5.584], [3.072, 6.178, 5.342], [5.903, 3.965, 13.961], [4.128, 8.732, 5.812], [7.008, 7.414, 7.362], [8.808, 6.131, 5.838], [6.715, 4.896, 8.126], [2.352, 7.602, 7.408], [4.635, 0.036, 15.201], [8.712, 0.802, 5.186], [1.213, 8.789, 12.56], [2.51, 1.845, 7.497], [8.973, 0.733, 9.723], [8.042, 4.316, 12.58], [0.473, 7.09, 15.271], [8.682, 1.669, 23.74], [3.232, 6.868, 19.734], [8.65, 10.322, 19.58], [3.462, 7.686, 14.849], [4.41, 10.397, 17.986], [8.652, 3.42, 21.786], [9.803, 9.413, 14.435], [7.558, 5.523, 18.964], [0.997, 8.655, 23.814], [4.586, 8.796, 20.163], [6.091, 5.729, 11.922], [2.103, 5.264, 19.576], [4.806, 5.157, 22.27], [8.686, 8.661, 23.75], [8.649, 10.408, 21.794], [2.637, 5.445, 16.783], [5.926, 3.411, 21.974], [3.436, 1.662, 23.752], [8.655, 6.919, 21.784], [2.219, 8.053, 16.978], [0.682, 6.914, 21.985], [2.995, 3.504, 19.761], [4.265, 3.368, 18.177], [9.823, 5.088, 20.177], [3.438, 8.652, 23.74], [7.396, 6.91, 23.366], [2.044, 1.769, 19.788], [10.062, 5.165, 22.271], [8.302, 7.382, 15.205], [10.12, 7.118, 18.061], [7.39, 3.415, 23.366], [3.403, 6.891, 21.792], [8.935, 6.855, 19.58], [3.031, 0.045, 19.637], [10.062, 8.66, 22.283], [3.396, 10.414, 21.795], [3.397, 3.402, 21.786], [3.436, 5.148, 23.746], [10.063, 1.663, 22.278], [0.995, 1.663, 23.808], [0.993, 5.163, 23.804], [7.394, 10.412, 23.374], [5.812, 8.791, 18.553], [3.933, 6.875, 11.978], [0.674, 3.413, 21.988], [2.147, 10.409, 23.384], [6.247, 8.658, 23.798], [0.675, 10.41, 22.0], [8.766, 3.505, 19.46], [5.724, 5.016, 18.448], [6.241, 5.162, 23.795], [3.901, 3.208, 15.339], [8.683, 5.169, 23.737], [0.603, 8.802, 18.282], [5.56, 1.726, 18.364], [5.847, 4.82, 16.455], [4.611, 1.533, 20.106], [2.146, 6.905, 23.377], [8.804, 0.53, 13.735], [2.101, 8.604, 19.691], [4.805, 1.662, 22.276], [9.959, 8.727, 20.155], [6.243, 1.668, 23.799], [9.389, 1.674, 20.079], [4.813, 6.886, 18.446], [4.814, 8.656, 22.273], [3.078, 9.804, 16.298], [5.921, 10.412, 21.99], [9.669, 10.103, 17.962], [2.146, 3.409, 23.375], [5.928, 6.907, 21.975], [4.597, 5.059, 20.196], [6.918, 1.302, 13.454], [9.397, 3.245, 17.617], [6.867, 8.367, 15.202], [2.13, 5.261, 14.355], [2.459, 4.073, 15.685], [10.004, 3.125, 16.0], [0.013, 4.428, 11.687], [6.027, 7.952, 13.674], [9.462, 1.75, 15.046], [4.294, 7.911, 13.305], [9.692, 4.533, 15.067], [7.401, 10.082, 15.169], [0.229, 5.262, 13.498], [1.977, 10.159, 14.724], [6.803, 3.125, 19.001], [2.168, 6.778, 15.705], [6.096, 0.82, 14.888], [1.93, 10.436, 17.786], [5.916, 8.285, 16.601], [6.878, 0.218, 18.653], [6.122, 2.202, 16.073], [7.464, 7.178, 11.576], [7.512, 8.376, 19.43]]}, "structure_after_r2SCAN": {"cell_angstrom": [10.5, 10.5, 29.0], "elements": "Si Si Si O Si O Si O O O O Si Si Si Si O O Si O Si Si O O Si O Si O O Si O O Si O Si O Si Si O Si Si Si O O O O O O O O Si O O O O Si O O O O O O O O O O O O O O O O O O Hf Hf O O O O O O O O O Hf O O O O O O O O Hf O O O Hf O Hf O O Hf O Hf Hf Hf O O O Hf O O Hf Hf O O Hf O O Hf Hf O O O Hf Hf O O Hf Hf O Hf O O O O Hf Hf O O Hf O O O O Ge O Ge Ge O O O Ge O O In O O Ge Ge O O O O In O", "tags": "10111100011101110101110110100110100001000111000001010100100100000101011121111211211122212221211122121122112222222211222211212111121121211212122111111111111111111111111", "positions_angstrom": [[2.228, 9.839, 13.132], [4.583, 10.281, 6.111], [4.359, 6.329, 10.476], [0.833, 1.77, 10.438], [10.129, 8.677, 11.974], [8.4, 3.727, 10.035], [7.96, 3.932, 8.497], [3.571, 0.845, 5.353], [2.392, 4.998, 7.615], [1.272, 2.681, 15.974], [5.709, 6.962, 9.688], [9.09, 3.702, 11.473], [2.43, 1.911, 5.87], [2.337, 1.499, 10.999], [4.619, 3.258, 10.347], [3.061, 0.632, 9.841], [4.439, 0.126, 7.714], [9.741, 7.74, 14.515], [9.932, 1.533, 7.37], [6.453, 4.202, 12.466], [9.962, 1.102, 10.908], [3.746, 9.348, 12.758], [4.771, 2.489, 8.892], [5.456, 3.482, 15.418], [5.871, 3.127, 11.376], [3.667, 1.329, 8.516], [3.05, 6.794, 9.678], [2.744, 3.464, 5.442], [8.448, 7.494, 6.668], [8.394, 8.872, 12.142], [2.176, 0.799, 12.424], [3.612, 7.319, 6.398], [9.838, 7.109, 12.944], [7.721, 10.218, 5.93], [0.664, 5.128, 5.75], [2.115, 6.365, 8.447], [6.062, 6.389, 8.137], [9.162, 2.1, 11.921], [2.249, 4.91, 5.99], [8.604, 1.15, 8.223], [9.87, 1.815, 5.766], [4.428, 4.795, 10.031], [10.332, 8.326, 10.405], [8.607, 6.408, 10.052], [9.361, 3.34, 5.428], [0.924, 1.578, 5.301], [7.606, 2.42, 8.038], [9.434, 7.773, 7.946], [8.337, 8.736, 5.628], [9.86, 7.158, 9.378], [4.711, 6.505, 7.277], [3.251, 2.818, 11.124], [7.852, 10.403, 7.542], [10.115, 10.43, 12.001], [9.651, 4.77, 6.172], [9.295, 4.494, 7.745], [0.634, 6.228, 9.05], [6.132, 10.405, 5.584], [3.072, 6.178, 5.342], [5.922, 3.831, 13.93], [4.128, 8.732, 5.812], [7.008, 7.414, 7.362], [8.808, 6.131, 5.838], [6.715, 4.896, 8.126], [2.352, 7.602, 7.408], [4.642, -0.168, 15.174], [8.712, 0.802, 5.186], [1.218, 8.718, 12.537], [2.51, 1.845, 7.497], [9.001, 0.712, 9.707], [8.073, 4.259, 12.587], [0.493, 6.972, 15.173], [8.719, 1.434, 23.703], [3.282, 6.633, 19.697], [8.68, 10.092, 19.537], [3.482, 7.531, 14.839], [4.437, 10.17, 17.946], [8.689, 3.185, 21.748], [9.81, 9.316, 14.369], [7.602, 5.282, 18.917], [1.034, 8.42, 23.776], [4.633, 8.564, 20.129], [6.133, 5.69, 11.954], [2.161, 5.028, 19.534], [4.843, 4.922, 22.232], [8.722, 8.426, 23.712], [8.686, 10.174, 21.756], [2.598, 5.238, 16.733], [5.963, 3.176, 21.936], [3.473, 1.427, 23.714], [8.692, 6.684, 21.747], [2.22, 7.838, 16.945], [0.719, 6.679, 21.947], [3.047, 3.268, 19.72], [4.3, 3.132, 18.122], [9.859, 4.854, 20.136], [3.474, 8.418, 23.703], [7.433, 6.676, 23.329], [2.094, 1.537, 19.759], [10.099, 4.93, 22.234], [8.321, 7.267, 15.148], [10.134, 6.899, 18.007], [7.427, 3.18, 23.329], [3.44, 6.656, 21.754], [8.97, 6.612, 19.539], [3.07, -0.187, 19.61], [10.099, 8.425, 22.245], [3.433, 10.179, 21.758], [3.434, 3.167, 21.749], [3.472, 4.913, 23.709], [10.099, 1.428, 22.241], [1.032, 1.428, 23.771], [1.029, 4.928, 23.766], [7.43, 10.178, 23.337], [5.855, 8.574, 18.525], [3.928, 6.759, 11.987], [0.711, 3.178, 21.95], [2.184, 10.174, 23.346], [6.283, 8.423, 23.76], [0.712, 10.175, 21.963], [8.797, 3.274, 19.419], [5.765, 4.787, 18.413], [6.278, 4.927, 23.758], [3.895, 3.056, 15.249], [8.719, 4.934, 23.699], [0.62, 8.572, 18.27], [5.591, 1.499, 18.315], [5.838, 4.64, 16.424], [4.656, 1.31, 20.062], [2.182, 6.67, 23.339], [8.757, 0.405, 13.655], [2.149, 8.361, 19.658], [4.842, 1.427, 22.238], [10.006, 8.499, 20.114], [6.28, 1.433, 23.762], [9.424, 1.445, 20.036], [4.865, 6.657, 18.416], [4.85, 8.422, 22.236], [3.092, 9.594, 16.28], [5.958, 10.177, 21.952], [9.69, 9.875, 17.923], [2.183, 3.174, 23.337], [5.965, 6.672, 21.938], [4.643, 4.822, 20.154], [6.854, 1.126, 13.359], [9.422, 3.039, 17.568], [6.885, 8.244, 15.17], [2.125, 5.12, 14.304], [2.438, 3.89, 15.609], [10.0, 2.965, 15.94], [0.022, 4.366, 11.652], [6.036, 7.882, 13.641], [9.381, 1.639, 14.963], [4.298, 7.806, 13.303], [9.728, 4.421, 15.066], [7.397, 9.96, 15.136], [0.199, 5.186, 13.474], [1.996, 10.024, 14.716], [6.835, 2.891, 18.948], [2.171, 6.589, 15.656], [6.063, 0.661, 14.816], [1.953, 10.204, 17.774], [5.945, 8.098, 16.567], [6.905, -0.01, 18.635], [6.098, 2.026, 16.013], [7.474, 7.151, 11.564], [7.554, 8.141, 19.387]]}, "run_times": ["melt and quench of 2 cells with the learned potential PET-MAD, 64 runs (167 atoms): 2,345 to 8,513 s each on 4 vCPUs (AMD EPYC, Intel Xeon).", "r²SCAN relaxation, 126 runs (167 atoms): 116 to 744 s each on 16 vCPUs (AMD EPYC, Intel Xeon).", "HSE06 single point, 4 runs (167 atoms): 436 to 985 s each on 16 vCPUs (AMD EPYC, Intel Xeon).", "r²SCAN relaxation (167 atoms): 988 s on 16 vCPUs (Intel Xeon)."]}